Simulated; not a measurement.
{"formula": "BiMgO3", "space_group": "P2_1/c", "property": "spin–orbit splittings at the band edges", "method": {"name": "r²SCAN with spin–orbit coupling", "program": "dft", "known_error": "In our tests on 11 semiconductors with no atom heavier than tellurium, r²SCAN's split-off energies were typically 5% under the measured ones (in Carrier and Wei, arXiv:cond-mat/0403409), while its gaps are usually too narrow, and its spin splittings have had only one test against measurement (Sakano et al., arXiv:1205.3005)."}, "notes": ["The bands, and so the gap, were made self-consistent with spin–orbit coupling, with no atom moved.", "The crystal has an inversion, which with time reversal keeps every level twofold, so no band's spins are split.", "Coordinates of k are in the reciprocal axes of the conventional cell.", "The remaining notes are on the crystal's structure and ground state.", "The gap in r²SCAN is typically 20 to 30% too narrow, by our tests.", "With spin–orbit coupling a gap in r²SCAN is usually too narrow, so it needn't be nearer the real one than the gap without."], "values": {"r²SCAN_gap_without_the_coupling_eV": 1.69, "r²SCAN_gap_with_the_coupling_eV": 1.55, "valence_top_at": "zone-boundary point k = (0.5, 0.5, −0.5)", "conduction_bottom_at": "zone-boundary point k = (0, 0.5, 0.5)", "valence_spin_splitting_meV": 0, "valence_spin_splitting_coefficient_α_eV_Å": 0, "conduction_spin_splitting_meV": 0, "conduction_spin_splitting_coefficient_α_eV_Å": 0}, "structure": {"cell": {"a": 5.603, "b": 5.657, "c": 9.811, "beta": 124.61}, "sites": [["Bi", "2a", 0, 0, 0], ["Bi", "2d", 0.5, 0, 0.5], ["Mg", "4e", 0.242, 0.0213, 0.7196], ["O", "4e", 0.1278, 0.1422, 0.4613], ["O", "4e", 0.2436, 0.6895, 0.3902], ["O", "4e", 0.4135, 0.1346, 0.2716]], "relaxed_in": "r²SCAN", "starting_structure": "a guess, made by putting other elements into another crystal's structure, and relaxing or resizing it with learned potentials"}, "ground_state": {"method": "r²SCAN", "program": "dft", "energy_above_hull_meV_per_atom": 117, "magnetic_order": "none"}, "notes_on_the_results": {"notes": ["Without the coupling, neither edge is a threefold level that lies clear of the other bands, so no split-off energy is given.", "The remaining notes are on the crystal's structure and ground state.", "Another structure of this formula, one built by analogy with a form of BaBiO₃, in space group R-3, lies 18 meV per atom below the crystal."]}, "run_times": {"this_property": ["r²SCAN+SOC single point with band energies (20 atoms, 36 k-points, with a search for the band edges over many further k-points): 13 s on 16 vCPUs (AMD EPYC)."]}}